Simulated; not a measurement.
{"formula": "Cu2SnS2", "space_group": "Pm", "property": "Mössbauer parameters", "of": {"nucleus": "119Sn"}, "method": {"name": "r²SCAN", "program": "dft", "known_error": "In our tests its isomer shifts missed 27 measured ones by 0.12 mm/s on average, and its splittings were typically a quarter off, and too large for tin(II)."}, "notes": ["The parameters are for atoms at rest. Velocities are for the γ ray of 23.87 keV. The splitting has the sign of eQVzz, for the excited level's tabulated quadrupole moment Q of −132 mb (Stone, IAEA, INDC(NDS)-0833, 2021).", "The isomer shift is against CaSnO₃ or SnO₂, from the density at the nucleus by a straight line that is fitted to the measured shifts of 27 sites. How well it ranks similar crystals hasn't been tested.", "Spin–orbit coupling is left out, which can move the gradients at and beside Sn. In our tests it moved some heavy elements' by next to nothing, and Bi's in Bi₂Se₃ by over half.", "The remaining notes are on the crystal's structure and ground state.", "r²SCAN puts Cu's and Ag's filled d levels too high, so such a compound's gap is typically 0.6 to 1.1 eV too narrow, and can close."], "structure": {"cell": {"a": 4.289, "b": 3.869, "c": 6.351, "beta": 109.23}, "sites": [["Cu", "1a", 0, 0, 0], ["Cu", "1b", 0.359, 0.5, 0.9006], ["Sn", "1a", 0.6546, 0, 0.4091], ["S", "1a", 0.4754, 0, 0.7646], ["S", "1b", 0.2089, 0.5, 0.2111]], "relaxed_in": "r²SCAN", "starting_structure": "a calculated one from the Alexandria database"}, "values": {"sites": {"Sn": {"isomer_shift_mm_per_s": 3.53, "quadrupole_splitting_mm_per_s": 1.07, "Vzz_1e21_V_per_m2": -12.8, "asymmetry": 0.15, "Vzz_axis": "at 28° to its shortest bond (to S)"}}}, "ground_state": {"method": "r²SCAN", "program": "dft", "energy_above_hull_meV_per_atom": 108, "magnetic_order": "none"}, "notes_on_the_results": {"notes": ["By Löwdin's projections, Sn's valence shell holds 1.86 s and 1.74 p electrons, of which the p orbital along the axis of Vzz holds 0.67 electrons, and the two across it 0.54 each on average. These counts move charge from anions to cations, so they compare only between sites with like neighbours, and to about 0.03 electron. In our tests an imbalance of under 0.2 electron followed the gradient poorly. In a few test crystals an s electron was worth about +3.6 mm/s of shift, and a p electron −0.4."]}, "run_times": {"this_property": ["r²SCAN single point with electric field gradients (5 atoms, 400 k-points): 19 s on 4 vCPUs (AMD EPYC).", "r²SCAN single point (5 atoms, 400 k-points): 28 s on 4 vCPUs (AMD EPYC).", "Together these used 3.1 vCPU-minutes."]}}